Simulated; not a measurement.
{"formula": "Ca2CuFeO3S", "space_group": "P4/nmm", "property": "band gap", "method": {"name": "HSE06, without phonons or spin–orbit coupling", "program": "dft", "known_error": "In our tests on 44 magnetic insulators of 3d metals, HSE06 missed the measured gap, mostly an edge of absorption, by 0.7 eV on average, and was usually too wide."}, "notes": ["Whether the gap is direct is judged in the zone of the magnetic cell, which is twice as large as the crystal's primitive cell and folds its bands.", "Excitations within a partly filled d shell can absorb light far below this gap.", "The remaining notes are on the crystal's structure and ground state.", "r²SCAN can choose the wrong magnetic order, or give one to a crystal that really has none."], "structure": {"origin_choice": 2, "cell": {"a": 3.801, "c": 14.951}, "sites": [["Ca", "2c", 0.25, 0.25, 0.1894], ["Ca", "2c", 0.25, 0.25, 0.4137], ["Cu", "2a", 0.75, 0.25, 0], ["Fe", "2c", 0.25, 0.25, 0.6894], ["O", "2c", 0.25, 0.25, 0.5629], ["O", "4f", 0.75, 0.25, 0.2877], ["S", "2c", 0.25, 0.25, 0.9027]], "relaxed_in": "r²SCAN", "starting_structure": "a calculated one from the Materials Project"}, "values": {"band_gap_eV": 2.55, "gap_type": "direct", "least_direct_gap_eV": 2.55}, "ground_state": {"method": "r²SCAN", "program": "dft", "energy_above_hull_meV_per_atom": 15, "band_gap_eV": 1.07, "magnetic_order": "antiferromagnetic"}, "run_times": {"this_property": ["HSE06 single point with band energies (32 atoms, 18 k-points, bands at 2 k-points, spin-polarised): 5.0 min on 16 vCPUs (AMD EPYC)."]}}